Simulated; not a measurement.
{"formula": "In5Ga3", "space_group": "Cmmm", "property": "core-level shift in X-ray photoemission", "of": {"line": "Ga 2p", "reference": "gallium, in space group 64"}, "method": {"name": "r²SCAN without spin–orbit coupling, with a core electron lifted to the Fermi level on one atom in a supercell of 64 atoms, and the valence electrons relaxed (ΔSCF). Our own script subtracts the reference crystal's result", "program": "VASP 6.6.1", "known_error": "In our tests on 43 lines of metals it missed the measured shifts by 0.3 eV on average, and Pd's and Pt's in intermetallics were about 0.6 too high."}, "notes": ["The sites of Ga are numbered as the structure lists them, and a value without a site is the mean over its atoms.", "A positive shift is a higher binding energy than the reference's. The initial-state part is from the level's depth in the ground state, and the screening part is positive where the hole is screened less well than in the reference. Satellites, vibrations and surfaces are left out.", "The level's depth is from the crystal's own cell, and the screening part from two runs of the supercell with the same settings, with the hole and without. There the hole's atom is a species of its own, and the others may have softer PAW files.", "The reference was calculated at its measured structure."], "values": {"binding_energy_from_the_fermi_level_eV": 1116.41, "binding_energy_shift_eV": 0.01, "initial_state_part_eV": -0.01, "screening_part_eV": 0.03, "binding_energy_from_the_fermi_level_by_site_eV": {"Ga1": 1116.41, "Ga2": 1116.42}, "binding_energy_shift_by_site_eV": {"Ga1": 0.01, "Ga2": 0.02}, "initial_state_part_by_site_eV": {"Ga1": 0.01, "Ga2": -0.03}, "screening_part_by_site_eV": {"Ga1": 0.0, "Ga2": 0.04}, "counted_from": "the Fermi level", "reference_counted_from": "the Fermi level"}, "structure": {"cell": {"a": 4.338, "b": 4.711, "c": 18.147}, "sites": [["In", "2a", 0, 0, 0], ["In", "4k", 0, 0, 0.2821], ["In", "4l", 0, 0.5, 0.1413], ["Ga", "2d", 0, 0, 0.5], ["Ga", "4l", 0, 0.5, 0.403]], "relaxed_in": "r²SCAN", "starting_structure": "a calculated one from the Alexandria database"}, "ground_state": {"method": "r²SCAN", "program": "our DFT code", "energy_above_hull_meV_per_atom": 66, "magnetic_order": "none"}, "run_times": {"this_property": ["VASP, r²SCAN ground state with its core levels, 2 runs: 2.0 min (4 atoms, 2,700 k-points) and 5.6 min (8 atoms, 512 k-points) on 16 vCPUs (AMD EPYC).", "VASP, r²SCAN ΔSCF core-level binding energy from a ground state and a core-hole run, 3 runs: from 2.7 min (32 atoms, 36 k-points) to 11 min (64 atoms, 16 k-points) on 16 vCPUs (AMD EPYC), summing to 22 min.", "Together these used 8.0 vCPU-hours.", "Its runs, timed or not, include those on its reference."]}}